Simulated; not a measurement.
{"material": "amorphous La₅₀Ti₅₀ oxide", "nominal_atomic_percent": {"La": 18.18, "O": 63.64, "Ti": 18.18}, "how_its_cells_were_made": "The learned potential PET-MAD-S 1.6 cooled 6 melts of about 99 atoms (starting temperature 3400 to 3900 K) at 75 to 86 K/ps, with its pressure corrected to DFT's, to 45% of their starting temperature, and then to 300 K in a few ps. VASP, in r²SCAN+rVV10 without spin, then relaxed each glass's atoms and volume at 0 K. Springs kept the hot anions from pairing. So fast a quench leaves more disorder than a real glass has, and the composition may really crystallise or unmix.", "cell": "Number 5 of 6. One cell's values scatter about the glass's.", "atoms_in_the_cell": {"La": 18, "O": 63, "Ti": 18}, "structure": {"method": "A learned potential's quench, last relaxed in r²SCAN+rVV10 by our DFT code.", "cubic_cell_side_angstrom": 11.117, "positions_angstrom": {"La": [[7.63, 1.91, 3.67], [10.1, 5.18, 7.77], [4.28, 1.1, 9.46], [3.99, 8.27, 4.53], [1.61, 7.15, 10.93], [4.22, 10.67, 1.76], [10.8, 9.31, 8.35], [6.59, 6.84, 2.05], [6.2, 6.33, 6.6], [8.58, 10.34, 1.02], [1.19, 5.66, 3.7], [9.84, 1.58, 9.4], [1.69, 3.01, 6.38], [9.22, 8.02, 5.37], [6.67, 10.22, 7.13], [1.5, 3.54, 10.12], [11.03, 1.89, 2.24], [9.53, 4.91, 0.51]], "O": [[5.47, 8.74, 2.75], [11.05, 7.9, 3.82], [5.65, 3.3, 2.36], [10.65, 3.02, 0.15], [2.97, 0.92, 6.08], [6.97, 4.11, 4.53], [8.24, 8.8, 2.97], [3.98, 5.29, 7.05], [7.16, 4.52, 0.26], [8.81, 9.26, 9.98], [5.47, 3.33, 10.0], [4.6, 10.29, 8.28], [6.76, 1.18, 8.39], [2.32, 8.18, 2.32], [8.03, 10.54, 5.17], [3.83, 1.24, 3.27], [6.18, 3.97, 7.63], [0.88, 9.26, 10.38], [5.78, 5.9, 9.1], [3.32, 5.43, 9.79], [3.11, 10.79, 10.91], [5.1, 10.48, 4.86], [7.17, 8.12, 8.08], [3.22, 2.99, 8.41], [10.61, 4.81, 5.16], [9.3, 3.6, 3.01], [1.49, 10.89, 1.94], [6.73, 11.06, 2.63], [6.06, 1.59, 5.86], [0.19, 5.54, 10.09], [3.68, 8.25, 10.02], [5.29, 1.17, 0.43], [10.41, 0.34, 0.37], [9.27, 11.09, 7.56], [8.38, 5.76, 6.08], [2.25, 6.88, 5.32], [10.82, 9.91, 5.83], [1.81, 7.63, 8.36], [6.37, 7.93, 10.87], [8.71, 7.25, 0.82], [9.7, 0.75, 3.75], [1.14, 1.02, 9.75], [2.08, 9.89, 4.42], [3.39, 4.71, 2.93], [4.15, 3.16, 4.88], [0.08, 3.03, 8.25], [4.55, 6.41, 0.94], [8.81, 6.3, 3.41], [0.04, 6.26, 1.7], [8.66, 2.15, 6.05], [7.83, 1.9, 0.98], [10.09, 7.5, 7.4], [1.91, 10.08, 7.52], [1.44, 3.09, 3.79], [8.39, 5.94, 9.48], [8.37, 3.4, 8.78], [5.25, 6.15, 4.22], [10.65, 9.12, 1.67], [4.07, 7.96, 7.02], [0.34, 1.17, 5.89], [6.63, 8.33, 5.29], [2.23, 2.63, 1.21], [1.31, 5.14, 7.22]], "Ti": [[6.84, 9.68, 3.85], [1.41, 10.75, 5.9], [7.83, 7.77, 9.73], [8.91, 4.79, 4.45], [9.89, 7.57, 2.22], [4.36, 4.41, 8.64], [1.07, 9.28, 2.89], [4.42, 1.11, 5.05], [4.81, 6.89, 10.42], [3.3, 8.99, 8.3], [7.13, 2.43, 7.17], [2.48, 6.46, 7.08], [1.24, 10.9, 11.07], [5.17, 4.34, 3.93], [7.07, 4.5, 9.5], [6.27, 2.72, 0.69], [9.66, 0.45, 5.74], [2.98, 2.94, 2.81]]}}, "density": {"method": "The volume that VASP's r²SCAN+rVV10 gave after the learned potential's quench.", "known_error": "It was 4% from the measured density (root mean square) in 45 oxide glasses and dense films.", "g_per_cm3": 5.28}, "thermal_conductivity": {"method": "Calculated by the harmonic theory of Allen and Feldman, in r²SCAN+rVV10 without spin, by our plane-wave PAW DFT code. That relaxed the cell's atoms again at its volume, to 0.003 eV/Å, and found its force constants by perturbation theory, at 500 eV and Γ. They were interpolated to 4×4×4 wavevectors, with the long-ranged forces of the Born charges. A mode's diffusivity sums its couplings to the others by the heat flux, and we gave that sum's delta function a Gaussian's standard deviation of 1 meV, which is four spacings of the lower half of the modes. The modes have Bose–Einstein statistics, and the structure is frozen at every temperature. Anharmonicity, the long free paths of sound waves, any electrons' heat and a film's interfaces are left out.", "known_error": "It usually reads low, and it failed its check on films. For about 55 bulk oxide glasses at room temperature, it gave a median 0.8 of the measured value, and 0.65 to 1.1 for eight in ten. About a quarter of those were measured as diffusivities, which we multiplied by our own heat capacities. For 19 oxide and nitride films the median was 0.8 too, but that range was 0.5 to 1.6, and it predicted the changes between one laboratory's films no better than assuming none. In–Zn and In–Ga–Zn oxides read 0.45 to 0.75, and no oxide of Hf or Zr could be checked. Other temperatures are nearly unchecked, and the cold values can be much lower still, as Si₃N₄'s was at 100 K.", "at_300_k_w_per_m_k": 0.803, "along_x_y_and_z_at_300_k_w_per_m_k": [0.806, 0.852, 0.751], "by_temperature_w_per_m_k": {"100 K": 0.403, "150 K": 0.555, "200 K": 0.667, "250 K": 0.746, "300 K": 0.803, "400 K": 0.873, "500 K": 0.912, "600 K": 0.935}}, "dielectric_response": {"method": "Perturbation theory in r²SCAN+rVV10 by our DFT code, on a shifted 2×2×2 mesh, with the ions' part from the harmonic modes at Γ. One soft mode can dominate that part in a cell.", "known_error": "These weren't themselves checked against measurements. In 356 oxide cells both constants were a median 2% above those of a method in VASP, whose static constant erred by about 25% against measured oxides. That one was 1.6 to 1.8 times too high for five of nine films with much La or Zr, and only 0.4 to 0.6 of the four highest measured constants, those of Nb₂O₅, SrTa₂O₆, LaLuO₃ and a bismuth borate.", "electronic_dielectric_constant": 4.62, "static_dielectric_constant": 25.6, "mean_born_charges_e": {"La": 4.3, "O": -2.56, "Ti": 4.66}}, "run_times": ["r²SCAN+rVV10 relaxation, perturbation theory with a field and Allen–Feldman sums in our DFT code (99 atoms): 603 s on 16 vCPUs (AMD EPYC)."]}